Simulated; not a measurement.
{"formula": "Bi2ZnB2O7", "space_group": "Pba2", "property": "the elastic constants, and the bulk, shear and Young's moduli", "method": {"name": "small strains, starting from the crystal as relaxed in r²SCAN", "program": "VASP 6.6.1", "run_in": "r²SCAN", "as_run": ["VASP strained the relaxed crystal, in r²SCAN."], "in_general": "The cell is strained slightly along each independent direction, its atoms are relaxed, and the elastic constants are read from the stresses, in the ground state's own method and magnetic order. The moduli are Hill's means for a dense polycrystal at 0 K. They say how a perfect crystal gives at first, and nothing of when it yields or breaks. Our DFT code, VASP or ABINIT gives the forces and stresses, and our own scripts fit the constants to them. Outside our DFT code they also relax the atoms, and they correct VASP's stress for its cutoff."}, "notes": ["VASP strained the relaxed crystal, in r²SCAN."], "values": {"bulk_modulus_in_GPa": 103, "shear_modulus_in_GPa": 49, "Young's_modulus_in_GPa": 127}, "structure": {"cell": {"a": 10.837, "b": 11.008, "c": 4.905}, "sites": [["Bi", "4c", 0.0154, 0.1871, 0.0025], ["Bi", "4c", 0.18, 0.5323, 0], ["Zn", "4c", 0.2411, 0.2597, 0.5115], ["B", "4c", 0.015, 0.627, 0.4576], ["B", "4c", 0.1158, 0.9802, 0.4975], ["O", "2a", 0, 0, 0.6224], ["O", "2b", 0, 0.5, 0.3665], ["O", "4c", 0.0212, 0.6408, 0.7531], ["O", "4c", 0.0861, 0.2981, 0.3337], ["O", "4c", 0.1305, 0.6722, 0.3156], ["O", "4c", 0.1343, 0.023, 0.2426], ["O", "4c", 0.1979, 0.9161, 0.6456], ["O", "4c", 0.2, 0.175, 0.8449]], "relaxed_in": "r²SCAN", "starting_structure": "a measured one from the Crystallography Open Database"}, "notes_on_the_results": {"notes": ["Elastic constants in GPa (atoms relaxed under strains of about 1%, x along a and y in the plane of a and b): C₁₁ = 174, C₁₂ = 64.9, C₁₃ = 72.3, C₂₂ = 132, C₂₃ = 88.4, C₃₃ = 179, C₄₄ = 58.6, C₅₅ = 57.8, C₆₆ = 48.5.", "A polycrystal, by Hill's mean: bulk modulus 103 GPa, shear modulus 48.9 GPa, Young's modulus 127 GPa, Poisson's ratio 0.29."]}, "run_times": {"this_calculation": ["The learned potential PET-OMat, finite-difference Hessian to precondition DFT's relaxation, 7 runs (48 atoms): 20 to 30 s each on 4 vCPUs (AMD EPYC), summing to 3.2 min.", "VASP, r²SCAN relaxation in a fixed cell for the elastic constants, 6 runs (48 atoms, 32 k-points): from 33 min to 57 min (both of those: 5 steps) on 32 vCPUs, summing to 4.6 h.", "VASP, r²SCAN relaxation in a fixed cell for the elastic constants (48 atoms, 32 k-points, 2 steps): 15 min on 16 vCPUs (AMD EPYC).", "Together these used 152 vCPU-hours."]}}